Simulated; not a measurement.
{"formula": "K4CoMo4O15", "space_group": "P-1", "property": "electric field gradients and quadrupole couplings", "method": {"name": "r²SCAN+U (U = 2.3 eV on Co and 2.7 eV on Mo)", "program": "dft", "known_error": "In our tests on 74 crystals, none a known magnet or with a U, 83 quadrupole couplings lay typically 10% from the measured ones, but small ones can be far off, and in four salts with nearly degenerate d orbitals Fe's Mössbauer splittings were mostly 1.6 to 3 times too large."}, "notes": ["The gradients are for atoms at rest. Vzz is the tensor's principal value of largest size. A coupling is the size of eQVzz/h, for the isotope's tabulated quadrupole moment Q (Stone, IAEA, INDC(NDS)-0833, 2021). A site's number counts its element's sites in the structure's order.", "The gradients are those of the magnetic state, whose order, uneven filling of the orbitals or slight distortion can give a site a gradient or an asymmetry that the structure's symmetry forbids. Where it makes a site's atoms differ, the largest is given. An NQR line leaves out the hyperfine field of that order, which would split it.", "The remaining notes are on the crystal's structure and ground state.", "The crystal's structure is within 0.1 Å of space group P-3.", "In our tests on oxides, the gap in r²SCAN with a U missed measured ones by 0.5 eV on average, and was about as often too wide as too narrow.", "r²SCAN+U can choose the wrong magnetic order, or give one to a crystal that really has none.", "With a U, an order of the d orbitals can distort a crystal far more than it really does."], "caution": "Some of these results are doubtful; see the notes after them.", "structure": {"cell": {"a": 8.163, "b": 10.295, "c": 10.299, "alpha": 119.96, "beta": 90.04, "gamma": 90}, "sites": [["K", "1a", 0, 0, 0], ["K", "1d", 0.5, 0, 0], ["K", "2i", 0.1381, 0.0926, 0.6973], ["K", "2i", 0.139, 0.3033, 0.3962], ["K", "2i", 0.1388, 0.6047, 0.9075], ["Co", "2i", 0.4717, 0.3316, 0.6663], ["Mo", "2i", 0.1457, 0.6665, 0.3335], ["Mo", "2i", 0.3645, 0.3411, 0.014], ["Mo", "2i", 0.3643, 0.9862, 0.3262], ["Mo", "2i", 0.3652, 0.6741, 0.6604], ["O", "2i", 0.054, 0.5197, 0.3454], ["O", "2i", 0.0539, 0.6547, 0.175], ["O", "2i", 0.0539, 0.825, 0.48], ["O", "2i", 0.2104, 0.2186, 0.0056], ["O", "2i", 0.2114, 0.7887, 0.7828], ["O", "2i", 0.2106, 0.994, 0.2114], ["O", "2i", 0.3406, 0.1476, 0.5084], ["O", "2i", 0.341, 0.3628, 0.8531], ["O", "2i", 0.342, 0.4919, 0.6391], ["O", "2i", 0.3442, 0.8146, 0.3352], ["O", "2i", 0.3448, 0.5215, 0.1857], ["O", "2i", 0.3448, 0.666, 0.48], ["O", "2i", 0.4402, 0.2606, 0.27], ["O", "2i", 0.441, 0.0096, 0.7386], ["O", "2i", 0.4413, 0.7292, 0.9909]], "relaxed_in": "r²SCAN+U (U = 2.3 eV on Co and 2.7 eV on Mo)", "starting_structure": "a measured one from the Crystallography Open Database"}, "values": {"sites": {"K1": {"Vzz_1e21_V_per_m2": -1.21, "asymmetry": 0.03, "isotope": "39K", "quadrupole_coupling_size_MHz": 1.76, "highest_NQR_line_MHz": 0.882}, "K2": {"Vzz_1e21_V_per_m2": 2.53, "asymmetry": 0.03, "isotope": "39K", "quadrupole_coupling_size_MHz": 3.7, "highest_NQR_line_MHz": 1.85}, "K3": {"Vzz_1e21_V_per_m2": 1.67, "asymmetry": 0.67, "isotope": "39K", "quadrupole_coupling_size_MHz": 2.44, "highest_NQR_line_MHz": 1.31}, "K4": {"Vzz_1e21_V_per_m2": 1.67, "asymmetry": 0.65, "isotope": "39K", "quadrupole_coupling_size_MHz": 2.44, "highest_NQR_line_MHz": 1.3}, "K5": {"Vzz_1e21_V_per_m2": 1.59, "asymmetry": 0.68, "isotope": "39K", "quadrupole_coupling_size_MHz": 2.31, "highest_NQR_line_MHz": 1.24}, "Co": {"Vzz_1e21_V_per_m2": 8.81, "asymmetry": 0.17, "Vzz_axis": "at 52° to its shortest bond (to O)", "isotope": "59Co", "quadrupole_coupling_size_MHz": 89.5, "highest_NQR_line_MHz": 19.1}, "Mo1": {"Vzz_1e21_V_per_m2": 6.93, "asymmetry": 0.03, "isotope": "95Mo", "quadrupole_coupling_size_MHz": 3.69, "highest_NQR_line_MHz": 1.11}, "Mo2": {"Vzz_1e21_V_per_m2": 2.08, "asymmetry": 0.76, "isotope": "95Mo", "quadrupole_coupling_size_MHz": 1.11, "highest_NQR_line_MHz": 0.305}, "Mo3": {"Vzz_1e21_V_per_m2": 2.31, "asymmetry": 0.82, "isotope": "95Mo", "quadrupole_coupling_size_MHz": 1.23, "highest_NQR_line_MHz": 0.334}, "Mo4": {"Vzz_1e21_V_per_m2": 2.15, "asymmetry": 0.68, "isotope": "95Mo", "quadrupole_coupling_size_MHz": 1.14, "highest_NQR_line_MHz": 0.319}, "O1": {"Vzz_1e21_V_per_m2": 1.64, "asymmetry": 0.41, "isotope": "17O", "quadrupole_coupling_size_MHz": 1.02, "highest_NQR_line_MHz": 0.295}, "O2": {"Vzz_1e21_V_per_m2": 1.66, "asymmetry": 0.39, "isotope": "17O", "quadrupole_coupling_size_MHz": 1.03, "highest_NQR_line_MHz": 0.3}, "O3": {"Vzz_1e21_V_per_m2": 1.65, "asymmetry": 0.41, "isotope": "17O", "quadrupole_coupling_size_MHz": 1.02, "highest_NQR_line_MHz": 0.297}, "O4": {"Vzz_1e21_V_per_m2": 1.85, "asymmetry": 0.64, "isotope": "17O", "quadrupole_coupling_size_MHz": 1.15, "highest_NQR_line_MHz": 0.322}, "O5": {"Vzz_1e21_V_per_m2": 1.82, "asymmetry": 0.65, "isotope": "17O", "quadrupole_coupling_size_MHz": 1.13, "highest_NQR_line_MHz": 0.316}, "O6": {"Vzz_1e21_V_per_m2": 1.83, "asymmetry": 0.63, "isotope": "17O", "quadrupole_coupling_size_MHz": 1.13, "highest_NQR_line_MHz": 0.318}, "O7": {"Vzz_1e21_V_per_m2": 3.67, "asymmetry": 0.57, "isotope": "17O", "quadrupole_coupling_size_MHz": 2.27, "highest_NQR_line_MHz": 0.646}, "O8": {"Vzz_1e21_V_per_m2": 3.63, "asymmetry": 0.58, "isotope": "17O", "quadrupole_coupling_size_MHz": 2.25, "highest_NQR_line_MHz": 0.638}, "O9": {"Vzz_1e21_V_per_m2": 3.55, "asymmetry": 0.48, "isotope": "17O", "quadrupole_coupling_size_MHz": 2.2, "highest_NQR_line_MHz": 0.633}, "O10": {"Vzz_1e21_V_per_m2": 4.29, "asymmetry": 0.74, "isotope": "17O", "quadrupole_coupling_size_MHz": 2.65, "highest_NQR_line_MHz": 0.732}, "O11": {"Vzz_1e21_V_per_m2": 4.21, "asymmetry": 0.72, "isotope": "17O", "quadrupole_coupling_size_MHz": 2.6, "highest_NQR_line_MHz": 0.721}, "O12": {"Vzz_1e21_V_per_m2": 4.22, "asymmetry": 0.75, "isotope": "17O", "quadrupole_coupling_size_MHz": 2.61, "highest_NQR_line_MHz": 0.719}, "O13": {"Vzz_1e21_V_per_m2": 1.61, "asymmetry": 0.93, "isotope": "17O", "quadrupole_coupling_size_MHz": 0.996, "highest_NQR_line_MHz": 0.267}, "O14": {"Vzz_1e21_V_per_m2": 1.57, "asymmetry": 0.98, "isotope": "17O", "quadrupole_coupling_size_MHz": 0.972, "highest_NQR_line_MHz": 0.258}, "O15": {"Vzz_1e21_V_per_m2": 1.58, "asymmetry": 0.98, "isotope": "17O", "quadrupole_coupling_size_MHz": 0.976, "highest_NQR_line_MHz": 0.259}}}, "ground_state": {"method": "r²SCAN+U", "program": "dft", "energy_above_hull_meV_per_atom": 0, "magnetic_order": "antiferromagnetic"}, "notes_on_the_results": {"notes": ["By Löwdin's projections, Co's d orbitals hold 7.18 electrons, and dxy + dx²−y² − (dxz + dyz)/2 − dz² is +0.33, with z along the axis of Vzz. These counts move charge from anions to cations, so they compare only between sites with like neighbours, and to about 0.03 electron. A positive imbalance makes Vzz more positive, but uneven p orbitals, which aren't counted, often outweigh it.", "Where the asymmetry is near 1, Vzz's sign and axis say little.", "The remaining notes are on the crystal's structure and ground state.", "The crystal's relaxation began in space group P-3 with 48 atoms in the primitive cell, and didn't keep that symmetry.", "The electrons with a U may settle in several states, and this is the lowest that a search found in this cell."]}, "run_times": {"this_property": ["r²SCAN+U single point with electric field gradients (48 atoms, 64 k-points, spin-polarised): 6.0 min on 16 vCPUs (AMD EPYC).", "r²SCAN+U single point (48 atoms, 64 k-points, spin-polarised): 7.1 min on 16 vCPUs (AMD EPYC).", "Together these used 3.5 vCPU-hours."]}}